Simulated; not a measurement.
{"fragment": "CH3C(CH2)N", "formula": "C3H5N", "face": "ε-TaN(10-11)", "about": "Part of a network of reactions for the thermal atomic layer deposition of TaN on itself. The slab was cut from the crystal at rev-vdW-DF2's lattice (a = 5.210, c = 2.913 Å), and is 9.2 Å thick, with its lowest 58% of atoms held and N outermost. In rev-vdW-DF2 it had the lowest surface energy of 12 endings with the film's own formula, of 4 low-index faces that aren't polar, each in its smallest cell. In rev-vdW-DF2's tests of this slab with Cl, CO and an adatom, a finer k-mesh than the energies' moved an energy of adsorption by up to 0.02 eV (0.7%), a wider cell (where the site was the same) by 0.006 eV (0.3%), and more held layers by 0.03 eV (1.1%), where the percentages are of those energies' mean size. Vibrations are taken on a rigid slab, so by the reduced mass the stretch of a bond to one of its N, other than H's, can be a quarter or more too low. The film is taken to be this form of the crystal, though it may grow in another, or be amorphous.", "method": "Plane-wave PAW DFT. rev-vdW-DF2 made the structures and vibrations, from starts that learned potentials proposed, and r²SCAN+rVV10, optB88-vdW and RPBE are single points on those structures. optB88-vdW is close kin to rev-vdW-DF2, so their agreement shows little, and RPBE has no dispersion, so it binds large fragments too weakly. A star marks what is adsorbed. Each fragment is alone in its cell on a clean face, where a film that grows is crowded and rough. Energies are electronic, with no zero-point energy unless they say so. The slab is Ta48N48, with its lowest 56 atoms held, in a cell of 1.12 nm² by 25 Å, with a dipole correction. Its k-mesh is 2×2 shifted for structures and 3×3 shifted for energies, which are extrapolated from a Gaussian smearing of 0.2 eV. Each energy had a search for lower electronic states. rev-vdW-DF2's also tested for a magnet, and the other methods have spin only where it found one. Free molecules and solids were relaxed in rev-vdW-DF2 too, in cells and meshes of their own, and each method has one cutoff for them and the slab. Atoms count as bonded within 1.22 times the sum of their covalent radii plus 0.1 Å, and hollows of different stacking aren't told apart. Wavenumbers are with the slab held still, so by the reduced mass the stretch of a bond to one of its atoms is too low, by up to about half where that atom is much the lighter.", "search": "The learned potential PET-MAD relaxed 112 starts, which were made by docking it at random sites. It then tried 64 changes to the lowest. Another learned potential relaxed 144 more starts. DFT relaxed 5 of the proposed structures.", "known_errors": ["Against 9 binding energies of H, O and small molecules on Ru, Rh and Ir, derived from measurements, the mean absolute error was 0.33 eV (29% of the mean size) in rev-vdW-DF2, 0.49 (43%) in r²SCAN+rVV10, 0.33 (29%) in optB88-vdW and 0.29 (25%) in RPBE. In rev-vdW-DF2, all of them were too strong. RPBE's error is mostly that of NH₃ and two alkanes, which it binds too weakly or not at all. In rev-vdW-DF2, 7 differences between them of over 0.2 eV (0.61 on average) were 25% off, and 100% had the right sign. So rev-vdW-DF2 missed our pass mark (0.2 eV and 25%, with differences under 50% off and 85% right in sign). Trends between faces are barely tested. No measured case had a halogen, a precursor or a large ligand, or was on Mo or a compound.", "A random 75 early fragments were searched again, about three times as hard and from another seed. In rev-vdW-DF2 that found a state over 0.1 eV lower (3% of a mean formation energy) in 6 of them, by at most 0.8 eV. The larger ones among them had had about 50 to 65 starts on PET-MAD, where later ones have 112."], "first_starts_that_became_something_else_on_PET-MAD": {"cyclo[C(CH3)CH2N]*": 4}, "formation_energy_eV": {"reaction": "3 CH4(g) + NH3(g) → CH3C(CH2)N* + 5 H2(g)", "rev-vdW-DF2": 0.56, "r²SCAN+rVV10": 0.65, "optB88-vdW": 0.48, "RPBE": 2.21, "range": "1.73 eV, 177% of their mean size (0.17 eV without RPBE)", "signs": "agree"}, "in_rev-vdW-DF2": {"bonded": "C to 1 Ta; C to 2 Ta; N to 3 Ta", "bonds_to_the_slab_Å": {"C1–Ta(s)": [2.17], "C4–Ta(s)": [2.49, 2.54], "N9–Ta(s)": [2.15, 2.17, 2.35]}, "own_bonds_Å": {"C1–H2": 1.1, "C1–H3": 1.1, "C1–C4": 1.5, "C4–C5": 1.53, "C5–H6": 1.09, "C5–H7": 1.1, "C5–H8": 1.1, "C4–N9": 1.42}, "bader_charge_e": -1.51, "bader_charges_e": {"C1": -0.41, "H2": 0.03, "H3": 0.03, "C4": 0.08, "C5": 0.03, "H6": 0.03, "H7": 0.0, "H8": -0.0, "N9": -1.3}, "work_function_eV": {"clean": 4.28, "with_it": 4.21}, "d_band_centre_of_the_bonded_atoms_when_clean_eV": 0.9, "largest_move_of_a_slab_atom_Å": 0.18, "wavenumbers_cm-1": "132 174 181 251 300 332 410 479 503 559 635 789 884 944 992 1023 1157 1183 1342 1382 1420 1446 2915 2950 2989 3010 3057", "poses_and_their_eV_above_it_on_the_structures_mesh": [["C to 1 Ta; C to 2 Ta; N to 3 Ta", 0.0], ["C to 1 Ta (×2); N to 2 Ta", 0.22], ["C to 1 Ta; N to 2 Ta", 0.43], ["C to 1 Ta (×2); N to 3 Ta", 0.71]], "structure_Å": "C1 0.00 0.00 1.36; H2 -1.05 -0.27 1.52; H3 0.36 0.61 2.20; C4 0.91 -1.14 1.02; C5 1.97 -1.41 2.09; H6 2.74 -2.12 1.79; H7 1.45 -1.80 2.98; H8 2.44 -0.45 2.38; N9 0.27 -2.22 0.35; Ta(s) 0.72 0.89 -0.49; Ta(s) 1.96 -1.66 -1.18; Ta(s) -1.50 -1.70 -0.80; Ta(s) 0.70 -4.14 -0.50"}, "run_times": ["a search for a fragment's poses with the learned potential PET-MAD (105 atoms): 541 s on 16 vCPUs (AMD EPYC).", "relaxations with a learned potential, and not DFT (105 atoms): 15 s on one shared H100.", "rev-vdW-DF2 relaxation of a slab, 6 runs (96 to 105 atoms): 72 to 801 s each on 16 vCPUs (AMD EPYC, Intel Xeon).", "rev-vdW-DF2 single point on a slab, with a search for lower electronic states, 3 runs (96 to 105 atoms): 51 to 1,166 s each on 16 vCPUs (Intel Xeon).", "r²SCAN+rVV10 single point on a slab, with a search for lower electronic states, 2 runs (96 to 105 atoms): 444 to 514 s each on 16 vCPUs (Intel Xeon).", "optB88-vdW single point on a slab, with a search for lower electronic states, 2 runs (96 to 105 atoms): 78 to 167 s each on 16 vCPUs (AMD EPYC).", "RPBE single point on a slab, with a search for lower electronic states, 2 runs (96 to 105 atoms): 153 to 239 s each on 16 vCPUs (Intel Xeon).", "rev-vdW-DF2 force constants of an adsorbate by finite differences in the DFT code, 2 runs (105 atoms): 749 to 1,024 s each on 16 vCPUs (Intel Xeon)."]}